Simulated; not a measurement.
{"series": "Ions by the loss of O from MoO₃₋ₙSₙ, in the gas", "what_changes": "the number of O ligands that S replaces, n", "about": "These values are gathered from the members' own records, and the series may have further members that aren't given here. A pair of members is compared in the methods that have both. The methods disagree on it if two put it in opposite orders, each by more than any stated margin, and it's otherwise too close to tell if one is within that margin. Signs are counted likewise. A percentage is null where the mean size is within the margin. Agreement between methods doesn't show that they're right.", "quantities": [{"quantity": "the threshold at 0 K of dissociative attachment, with the electron on what is lost, in eV", "methods_and_checks": ["A threshold is the least energy that an electron has to bring for the parts at rest, with no barrier or resonance calculated, and a negative one means that the step gives out energy. Single points in PySCF, in a triple-zeta basis with diffuse functions (quadruple zeta for CCSD(T)), on ωB97X-D3(BJ) structures, with a shared spin–orbit shift and, unless the value is vertical, zero-point energy. A member may never have been made. Each ion has the lowest form that any start reached. Other isomers weren't searched for, and may lie lower. Thresholds of attachment aren't checked against measurements."], "members": [{"member": "e⁻ + MoO3 → MoO2 + O⁻", "note": "ωB97M-V is 0.36 eV from CCSD(T) for this value, so the main value is unsure.", "ωB97M-V": 4.23, "PBE0-D3(BJ)": 4.34, "r²SCAN-D4": 4.59, "B2GP-PLYP-D3(BJ)": 4.75, "CCSD(T)": 4.59}, {"member": "e⁻ + MoO2S → MoOS + O⁻", "note": "ωB97M-V is 0.40 eV from CCSD(T) for this value, so the main value is unsure.", "ωB97M-V": 4.14, "PBE0-D3(BJ)": 4.25, "r²SCAN-D4": 4.53, "B2GP-PLYP-D3(BJ)": 4.74, "CCSD(T)": 4.54}, {"member": "e⁻ + MoOS2 → MoS2 + O⁻", "note": "ωB97M-V is 0.41 eV from CCSD(T) for this value, so the main value is unsure. In the reference determinant of B2GP-PLYP-D3(BJ), MoS2 is a mixture of spins (⟨S²⟩ is 2.17, against 2.00 for a pure triplet), which makes B2GP-PLYP-D3(BJ) less sure.", "ωB97M-V": 4.18, "PBE0-D3(BJ)": 4.27, "r²SCAN-D4": 4.54, "B2GP-PLYP-D3(BJ)": 4.89, "CCSD(T)": 4.59}], "agreement": {"margin": 0.05, "all methods": {"on_each_member's_sign": {"agree": 3, "disagree": 0}, "on_each_pair's_order": {"agree": 0, "disagree": 1, "too_close_to_tell": 2}}, "PBE0-D3(BJ) against ωB97M-V": {"on_each_member's_sign": {"agree": 3, "disagree": 0}, "on_each_pair's_order": {"agree": 1, "disagree": 0, "too_close_to_tell": 2}, "mean_difference": 0.103, "mean_absolute_difference_as_percent_of_the_mean_size": 2.5, "mean_absolute_difference_in_changes_between_members_as_percent_of_their_mean_size": 22.2}, "r²SCAN-D4 against ωB97M-V": {"on_each_member's_sign": {"agree": 3, "disagree": 0}, "on_each_pair's_order": {"agree": 1, "disagree": 0, "too_close_to_tell": 2}, "mean_difference": 0.37, "mean_absolute_difference_as_percent_of_the_mean_size": 8.8, "mean_absolute_difference_in_changes_between_members_as_percent_of_their_mean_size": 33.3}, "B2GP-PLYP-D3(BJ) against ωB97M-V": {"on_each_member's_sign": {"agree": 3, "disagree": 0}, "on_each_pair's_order": {"agree": 0, "disagree": 0, "too_close_to_tell": 3}, "mean_difference": 0.61, "mean_absolute_difference_as_percent_of_the_mean_size": 14.6, "mean_absolute_difference_in_changes_between_members_as_percent_of_their_mean_size": 211.1}, "CCSD(T) against ωB97M-V": {"on_each_member's_sign": {"agree": 3, "disagree": 0}, "on_each_pair's_order": {"agree": 0, "disagree": 0, "too_close_to_tell": 3}, "mean_difference": 0.39, "mean_absolute_difference_as_percent_of_the_mean_size": 9.3, "mean_absolute_difference_in_changes_between_members_as_percent_of_their_mean_size": 55.6}}}, {"quantity": "the threshold at 0 K of dissociative ionisation, in eV", "methods_and_checks": ["A threshold is the least energy that an electron has to bring for the parts at rest, with no barrier or resonance calculated, and a negative one means that the step gives out energy. Single points in PySCF, in a triple-zeta basis with diffuse functions (quadruple zeta for CCSD(T)), on ωB97X-D3(BJ) structures, with a shared spin–orbit shift and, unless the value is vertical, zero-point energy. A member may never have been made. Each ion has the lowest form that any start reached. Other isomers weren't searched for, and may lie lower. The check that follows covers only the members that are marked as within it. On 16 measured thresholds of dissociative ionisation (of halomethanes, three hydrides and three carbonyls), ωB97M-V is off by a mean of 0.25 eV (2.1%), which passes the limit of 3% that was set beforehand, as do its trends."], "members": [{"member": "e⁻ + MoO3 → MoO2⁺ + O + 2 e⁻", "note": "In the reference determinant of B2GP-PLYP-D3(BJ), MoO2⁺ is a mixture of spins (⟨S²⟩ is 0.91, against 0.75 for a pure doublet), which makes B2GP-PLYP-D3(BJ) less sure.", "ωB97M-V": 14.33, "PBE0-D3(BJ)": 14.39, "r²SCAN-D4": 14.72, "B2GP-PLYP-D3(BJ)": 14.73, "CCSD(T)": 14.44}, {"member": "e⁻ + MoO2S → MoOS⁺ + O + 2 e⁻", "note": "CCSD(T) is unsure, since its triples move it by 0.63 eV for this value. In the reference determinant of CCSD(T), MoOS⁺ is a mixture of spins (⟨S²⟩ is 0.98, against 0.75 for a pure doublet), which makes CCSD(T) less sure.", "ωB97M-V": 13.95, "PBE0-D3(BJ)": 14.0, "r²SCAN-D4": 14.36, "B2GP-PLYP-D3(BJ)": 14.19, "CCSD(T)": 14.13}, {"member": "e⁻ + MoOS2 → MoS2⁺ + O + 2 e⁻", "note": "CCSD(T) is unsure, since its triples move it by 0.64 eV for this value. In the reference determinant of CCSD(T), MoS2⁺ is a mixture of spins (⟨S²⟩ is 1.03, against 0.75 for a pure doublet), which makes CCSD(T) and B2GP-PLYP-D3(BJ) less sure.", "ωB97M-V": 13.76, "PBE0-D3(BJ)": 13.79, "r²SCAN-D4": 14.15, "B2GP-PLYP-D3(BJ)": 14.64, "CCSD(T)": 13.96}], "agreement": {"margin": 0.05, "all methods": {"on_each_member's_sign": {"agree": 3, "disagree": 0}, "on_each_pair's_order": {"agree": 2, "disagree": 1}}, "PBE0-D3(BJ) against ωB97M-V": {"on_each_member's_sign": {"agree": 3, "disagree": 0}, "on_each_pair's_order": {"agree": 3, "disagree": 0}, "mean_difference": 0.0467, "mean_absolute_difference_as_percent_of_the_mean_size": 0.3, "mean_absolute_difference_in_changes_between_members_as_percent_of_their_mean_size": 5.3}, "r²SCAN-D4 against ωB97M-V": {"on_each_member's_sign": {"agree": 3, "disagree": 0}, "on_each_pair's_order": {"agree": 3, "disagree": 0}, "mean_difference": 0.397, "mean_absolute_difference_as_percent_of_the_mean_size": 2.8, "mean_absolute_difference_in_changes_between_members_as_percent_of_their_mean_size": 3.5}, "B2GP-PLYP-D3(BJ) against ωB97M-V": {"on_each_member's_sign": {"agree": 3, "disagree": 0}, "on_each_pair's_order": {"agree": 2, "disagree": 1}, "mean_difference": 0.507, "mean_absolute_difference_as_percent_of_the_mean_size": 3.6, "mean_absolute_difference_in_changes_between_members_as_percent_of_their_mean_size": 112.3}, "CCSD(T) against ωB97M-V": {"on_each_member's_sign": {"agree": 3, "disagree": 0}, "on_each_pair's_order": {"agree": 3, "disagree": 0}, "mean_difference": 0.163, "mean_absolute_difference_as_percent_of_the_mean_size": 1.2, "mean_absolute_difference_in_changes_between_members_as_percent_of_their_mean_size": 15.8}}}, {"quantity": "the threshold at 0 K of dissociative attachment, with the electron on what remains, in eV", "methods_and_checks": ["A threshold is the least energy that an electron has to bring for the parts at rest, with no barrier or resonance calculated, and a negative one means that the step gives out energy. Single points in PySCF, in a triple-zeta basis with diffuse functions (quadruple zeta for CCSD(T)), on ωB97X-D3(BJ) structures, with a shared spin–orbit shift and, unless the value is vertical, zero-point energy. A member may never have been made. Each ion has the lowest form that any start reached. Other isomers weren't searched for, and may lie lower. Thresholds of attachment aren't checked against measurements."], "members": [{"member": "e⁻ + MoO3 → MoO2⁻ + O", "note": "CCSD(T) is unsure, since its triples move it by 0.87 eV for this value.", "ωB97M-V": 3.61, "PBE0-D3(BJ)": 3.65, "r²SCAN-D4": 4.11, "B2GP-PLYP-D3(BJ)": 4.25, "CCSD(T)": 3.91}, {"member": "e⁻ + MoO2S → MoOS⁻ + O", "note": "ωB97M-V is 0.39 eV from CCSD(T) for this value, so the main value is unsure. CCSD(T) is unsure, since its triples move it by 0.93 eV for this value.", "ωB97M-V": 3.19, "PBE0-D3(BJ)": 3.25, "r²SCAN-D4": 3.72, "B2GP-PLYP-D3(BJ)": 3.95, "CCSD(T)": 3.58}, {"member": "e⁻ + MoOS2 → MoS2⁻ + O", "note": "ωB97M-V is 0.45 eV from CCSD(T) for this value, so the main value is unsure. CCSD(T) is unsure, since its triples move it by 0.98 eV for this value.", "ωB97M-V": 2.97, "PBE0-D3(BJ)": 3.02, "r²SCAN-D4": 3.49, "B2GP-PLYP-D3(BJ)": 3.88, "CCSD(T)": 3.42}], "agreement": {"margin": 0.05, "all methods": {"on_each_member's_sign": {"agree": 3, "disagree": 0}, "on_each_pair's_order": {"agree": 3, "disagree": 0}}, "PBE0-D3(BJ) against ωB97M-V": {"on_each_member's_sign": {"agree": 3, "disagree": 0}, "on_each_pair's_order": {"agree": 3, "disagree": 0}, "mean_difference": 0.05, "mean_absolute_difference_as_percent_of_the_mean_size": 1.5, "mean_absolute_difference_in_changes_between_members_as_percent_of_their_mean_size": 3.1}, "r²SCAN-D4 against ωB97M-V": {"on_each_member's_sign": {"agree": 3, "disagree": 0}, "on_each_pair's_order": {"agree": 3, "disagree": 0}, "mean_difference": 0.517, "mean_absolute_difference_as_percent_of_the_mean_size": 15.9, "mean_absolute_difference_in_changes_between_members_as_percent_of_their_mean_size": 4.7}, "B2GP-PLYP-D3(BJ) against ωB97M-V": {"on_each_member's_sign": {"agree": 3, "disagree": 0}, "on_each_pair's_order": {"agree": 3, "disagree": 0}, "mean_difference": 0.77, "mean_absolute_difference_as_percent_of_the_mean_size": 23.6, "mean_absolute_difference_in_changes_between_members_as_percent_of_their_mean_size": 42.2}, "CCSD(T) against ωB97M-V": {"on_each_member's_sign": {"agree": 3, "disagree": 0}, "on_each_pair's_order": {"agree": 3, "disagree": 0}, "mean_difference": 0.38, "mean_absolute_difference_as_percent_of_the_mean_size": 11.7, "mean_absolute_difference_in_changes_between_members_as_percent_of_their_mean_size": 23.4}}}]}